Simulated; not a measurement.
{"formula": "ZnIn2Se4", "space_group": "P3m1", "property": "effective masses", "method": {"name": "r²SCAN+rVV10 without spin–orbit coupling or phonons, as the bare bands' conductivity masses, averaged over each edge's carriers at 300 K", "program": "The DFT code and BoltzTraP2 26.3.1"}, "notes": ["A carrier's mass is the harmonic mean over directions.", "The distance to the next band is the least at one k-point, among the states within 0.1 eV of the edge.", "A density-of-states mass gives the effective density of states at 300 K, and can lie under the conductivity mass where a band isn't parabolic.", "Spin–orbit coupling on its heavy atoms can change the masses markedly.", "Spin–orbit coupling splits a degenerate valence top, and can make the holes' density-of-states mass lighter.", "Values are capped at 50 mₑ. A heavier mass is only rough, and the interpolation's noise can make it far too light."], "caution": "Some of these results are doubtful; see the notes after them.", "values": {"electron_mass_mₑ": 0.1, "electron_mass_within_layers_mₑ": 0.1, "electron_density_of_states_mass_mₑ": 0.091, "effective_density_of_conduction_states_at_300_K_per_cm3": 6.9e+17, "conduction_bottom_at": "Γ", "distance_to_the_next_conduction_band_eV": 1.39, "hole_mass_mₑ": 0.75, "hole_masses_by_direction_mₑ": {"in the ab plane": 0.5, "along c": "over 50"}, "hole_density_of_states_mass_mₑ": 2.1, "effective_density_of_valence_states_at_300_K_per_cm3": 7.9e+19, "valence_top_at": "A", "distance_to_the_next_valence_band_eV": 0.0}, "structure": {"cell": {"a": 4.036, "c": 12.936}, "sites": [["Zn", "1a", 0, 0, 0], ["In", "1b", "1/3", "2/3", 0.3705], ["In", "1c", "2/3", "1/3", 0.6919], ["Se", "1a", 0, 0, 0.2797], ["Se", "1a", 0, 0, 0.7966], ["Se", "1b", "1/3", "2/3", 0.0487], ["Se", "1b", "1/3", "2/3", 0.5685]], "relaxed_in": "r²SCAN+rVV10", "starting_structure": "a calculated one from the Alexandria database"}, "ground_state": {"method": "r²SCAN+rVV10", "program": "dft", "energy_above_hull_meV_per_atom": 64, "magnetic_order": "none"}, "notes_on_the_results": {"notes": ["The valence band comes within 0.02 eV of its top at Γ too.", "Holes, whose edge lies at A: 0.50 mₑ in the ab plane and 130 along c, with a harmonic mean of 0.75. Their band comes within 0.02 eV of that edge at Γ, where the gap counts as direct. Their density-of-states mass, with all bands and valleys, is 2.15 mₑ. Two bands meet at the edge, to within 5 meV.", "The gap of these bands, 0.30 eV, is well under HSE06's with spin–orbit coupling, 0.58, so a light band's mass is probably too light.", "The remaining notes are on the crystal's structure and ground state.", "The crystal lies 64 meV per atom above another structure of this formula, a measured one (COD 1537376) in space group I-4.", "In r²SCAN+rVV10, a gap as narrow as this crystal's is often half the real one, or less."], "on_the_method": {"known_error": "These bands' gap is far from HSE06's, which our tests don't cover, and a light band's mass can then be off by a factor of two or more."}}, "run_times": {"this_property": ["r²SCAN+rVV10 single point with band energies, 4 runs (7 atoms, 144 k-points): from 13 s (bands at 1 k-point) to 26 s (bands at 63 k-points) on 4 vCPUs (Intel Xeon), summing to 73 s.", "r²SCAN+rVV10 single point with band energies, 3 runs (7 atoms, 144 k-points): from 16 s (bands at 112 k-points) to 27 s (bands at 320 k-points) on 16 vCPUs (Intel Xeon), summing to 60 s.", "BoltzTraP2, band interpolation and Boltzmann transport (7 atoms, 3 bands, 266 irreducible k-points): 28 s on 4 vCPUs (Intel Xeon).", "Together these used 23 vCPU-minutes."]}}